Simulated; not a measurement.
{"formula": "Ti2WFe", "space_group": "P4/mmm", "property": "electric field gradients and quadrupole couplings", "method": {"name": "r²SCAN", "program": "dft", "known_error": "In our tests on 74 crystals, none a known magnet or with a U, 83 quadrupole couplings lay typically 10% from the measured ones, but small ones can be far off, and in four salts with nearly degenerate d orbitals Fe's Mössbauer splittings were mostly 1.6 to 3 times too large."}, "notes": ["The gradients are for atoms at rest. Vzz is the tensor's principal value of largest size. A coupling is the size of eQVzz/h, for the isotope's tabulated quadrupole moment Q (Stone, IAEA, INDC(NDS)-0833, 2021).", "Spin–orbit coupling is left out, which can move the gradients at and beside W. In our tests it moved some heavy elements' by next to nothing, and Bi's in Bi₂Se₃ by over half.", "We haven't compared a gradient at W with measurement, so the known error doesn't cover it.", "The gradients are those of the magnetic state, whose order, uneven filling of the orbitals or slight distortion can give a site a gradient or an asymmetry that the structure's symmetry forbids. Where it makes a site's atoms differ, the largest is given. An NQR line leaves out the hyperfine field of that order, which would split it.", "The remaining notes are on the crystal's structure and ground state.", "r²SCAN puts the magnetic metals Cr, Fe and Co too low in energy beside many of their compounds, so one that has been made can seem unstable, most of all where that element is among its competing phases.", "r²SCAN can give a metal moments that are too large, or that the real one lacks, and can choose the wrong order."], "caution": "Some of these results are doubtful; see the notes after them.", "structure": {"cell": {"a": 3.084, "c": 6.216}, "sites": [["Ti", "2g", 0, 0, 0.2621], ["W", "1c", 0.5, 0.5, 0], ["Fe", "1d", 0.5, 0.5, 0.5]], "relaxed_in": "r²SCAN", "starting_structure": "a calculated one from the Alexandria database"}, "values": {"sites": {"Ti": {"Vzz_1e21_V_per_m2": 0.54, "asymmetry": 0.0, "Vzz_axis": "along c", "isotope": "49Ti", "quadrupole_coupling_size_MHz": 3.21, "highest_NQR_line_MHz": 0.687}, "W": {"Vzz_1e21_V_per_m2": 9.95, "asymmetry": 0.0}, "Fe": {"Vzz_1e21_V_per_m2": -2.11, "asymmetry": 0.0}}}, "ground_state": {"method": "r²SCAN", "program": "dft", "energy_above_hull_meV_per_atom": 121, "magnetic_order": "antiferromagnetic"}, "notes_on_the_results": {"notes": ["At W and Fe, a coarser mesh of k-points may change the gradient by up to a quarter, or by 0.04 × 10²¹ V/m² where it is small."]}, "run_times": {"this_property": ["r²SCAN single point with electric field gradients, 2 runs (8 atoms, spin-polarised): 50 s (1,734 k-points) and 79 s (3,380 k-points) on 16 vCPUs (Intel Xeon)."]}}